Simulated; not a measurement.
{"formula": "AgAlSiSe4", "space_group": "I-4", "property": "self-trapping of a carrier as a small polaron", "of": {"carrier": "electron"}, "method": {"name": "r²SCAN+rVV10 supercell at one k-point, searched from several distortions in PBEsol, with the carrier's self-interaction avoided by taking its energy from an orbital of the distorted, neutral cell and its forces from a run with a twentieth of it, and corrected for the cell's size", "program": "VASP 6.6.1, with our DFT code for the permittivities, and pydefect 0.10.1 for the correction", "known_error": "In 34 cases in oxides and halides, of which only three were free holes, it agreed with measurement on whether a carrier traps itself."}, "notes": ["A starting distortion around a single atom was calculated for Si and Ag, and for no other element.", "The remaining notes are on the crystal's structure and ground state.", "r²SCAN+rVV10 puts Cu's and Ag's filled d levels too high, so such a compound's gap is typically 0.6 to 1.1 eV too narrow, and can close."], "values": {"trapping_energy_eV": 0.0}, "structure": {"cell": {"a": 5.766, "c": 10.184}, "sites": [["Ag", "2a", 0, 0, 0], ["Al", "2c", 0, 0.5, 0.25], ["Si", "2b", 0, 0, 0.5], ["Se", "8g", 0.2166, 0.2304, 0.6354]], "relaxed_in": "r²SCAN+rVV10", "starting_structure": "a guess, made by putting other elements into a structure that a learned potential had relaxed, and scaling its cell"}, "ground_state": {"method": "r²SCAN+rVV10", "program": "our DFT code", "energy_above_hull_meV_per_atom": 0, "magnetic_order": "none"}, "notes_on_the_results": {"notes": ["The supercell has 56 atoms, and its images lie 11.5 Å apart. In that cell, at one mean-value k-point, away from Γ, VASP relaxed two starting distortions with PBEsol, and then with r²SCAN+rVV10 the lowest that stayed localised and the likeliest that didn't. In r²SCAN+rVV10, at that k-point, the undistorted cell's lowest empty orbital is 54% on Se, 35% on Si and 7% on Ag, counting only what lies within spheres about the atoms, which would miss much of it if it is s-like. The electron's level is the energy of the lowest empty orbital of the distorted, neutral cell.", "A localised electron is only metastable, and costs 0.16 eV more than a free one at the conduction-band bottom. So the trapping energy is given as 0. Its level lies 0.51 eV below that edge, and the distortion costs 0.67 eV.", "27% of its orbital is on one Si, with 47% in all on three Se nearby. The Si's 4 bonds to Se, of 2.29 Å, lengthen by between 0.08 and 0.17 Å.", "These energies already include pydefect's correction for the cell's small size, mostly for the ions' polarisation beyond it. It lowers the electron's energy by 0.06 eV and deepens its level by 0.13 eV, but those parts depend on the supercell, and only the totals belong to the crystal. The correction uses a high-frequency permittivity of 6.2 to 6.4 by axis, and a static permittivity of 8.5 to 8.7 by axis."]}, "run_times": {"this_property": ["Our DFT code, r²SCAN single point, 2 runs (7 atoms): 13 s (245 k-points) and 14 s (4×4×4 k-mesh) on 4 vCPUs (AMD EPYC).", "Our DFT code, r²SCAN single point with band energies, 2 runs (7 atoms, 4×4×4 k-mesh): 12 s (bands at 19 k-points) and 20 s (bands at 63 k-points) on 4 vCPUs (AMD EPYC).", "Our DFT code, r²SCAN DFPT Γ-point phonons, permittivity and Born charges with their ground state (7 atoms, 5×5×5 k-mesh, further k-points of its own for the field's response): 29 s on 16 vCPUs (Intel Xeon).", "pydefect, finite-size charge corrections, 3 runs: 2 s each on 4 vCPUs (Intel Xeon), summing to 6 s."]}}